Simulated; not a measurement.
{"formula": "AgIn2Ga", "space_group": "Amm2", "property": "plasma frequency and Fermi velocity", "method": {"name": "r²SCAN", "program": "The DFT code and BoltzTraP2 26.3.1", "known_error": "In our tests on 28 metals, its plasma frequencies missed the measured ones by 13% in the median and were mostly too high, most of all in the magnets Fe and FeSn, at 1.7 and 2.6 times the measured."}, "notes": ["BoltzTraP2 interpolated the bands from 1022 irreducible k-points. The sums over the Fermi surface are at 300 K, without spin–orbit coupling. The plasma frequency is Drude's, unscreened. All electrons are taken to have one mean free path λ, which isn't calculated. Correlations that make electrons heavier are left out."], "caution": "The crystal's structure or ground state is in some doubt; see the notes after the results.", "values": {"plasma_frequency_eV": 8.09, "rms_fermi_velocity_1e5_m_per_s": 12.1, "resistivity_times_mean_free_path_1e-16_ohm_m2": 9.59, "lowest_plasma_frequency_eV": 7.44, "highest_plasma_frequency_eV": 8.49, "resistivity_times_mean_free_path_along_best_axis_1e-16_ohm_m2": 8.81, "resistivity_times_mean_free_path_along_worst_axis_1e-16_ohm_m2": 11.1}, "structure": {"cell": {"a": 4.3, "b": 4.091, "c": 9.995}, "sites": [["Ag", "2a", 0, 0, 0], ["In", "2a", 0, 0, 0.2797], ["In", "2b", 0.5, 0, 0.5603], ["Ga", "2b", 0.5, 0, 0.8382]], "relaxed_in": "r²SCAN", "starting_structure": "a calculated one from the Alexandria database"}, "ground_state": {"method": "r²SCAN", "program": "dft", "energy_above_hull_meV_per_atom": 75, "magnetic_order": "none"}, "notes_on_the_results": {"notes": ["The plasma frequency is 8.49 eV along b, 8.32 along a and 7.44 along c, with a root mean square of 8.09. On their own k-mesh, these sums have 0.38 states per eV and atom at the Fermi level.", "The resistivity times λ is 8.81 × 10⁻¹⁶ Ω m² along b, 9.13 along a and 11.1 along c, with a harmonic mean of 9.59.", "The remaining notes are on the crystal's structure and ground state.", "The crystal's relaxation moved far from the starting structure."]}, "run_times": {"this_property": ["r²SCAN single point with band energies, 4 runs (4 atoms, 480 k-points): from 15 s (bands at 150 k-points) to 22 s (bands at 320 k-points) on 4 vCPUs (AMD EPYC), summing to 76 s.", "r²SCAN single point with band energies (4 atoms, 480 k-points, bands at 1,022 k-points): 14 s on 16 vCPUs (AMD EPYC).", "BoltzTraP2, band interpolation and Boltzmann transport, 3 runs (4 atoms, 4 bands): from 12 s (150 irreducible k-points) to 16 s (1,022 irreducible k-points) on 4 vCPUs (Intel Xeon), summing to 43 s.", "Together these used 12 vCPU-minutes."]}}